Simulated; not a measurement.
{"formula": "SrGe2", "space_group": "P-3m1", "property": "relaxed structure and ground state", "method": {"name": "r²SCAN", "program": "dft", "in_general": "The crystal is relaxed with density functional theory in a plane-wave PAW code, using r²SCAN, a meta-GGA functional, with spin. DFT starts from a learned potential's guess (PET-MAD or PET-OMat) where that lies near the starting structure, and from the starting structure too where the guess goes far. A few collinear magnetic orders are tried wherever a moment survives, and the relaxation keeps the starting symmetry unless such an order lowers it. All this is at 0 K, for perfectly ordered crystals, without zero-point energy, spin–orbit coupling, a Hubbard U or long-range dispersion forces."}, "values": {"volume_Å3_per_atom": 25.37, "density_g_per_cm3": 5.08, "formation_energy_eV_per_atom": -0.572, "cohesive_energy_eV_per_atom": 3.76, "band_gap_eV": 0.0, "magnetic_order": "none"}, "structure": {"cell": {"a": 4.124, "c": 5.166}, "sites": [["Sr", "1a", 0, 0, 0], ["Ge", "2d", "1/3", "2/3", 0.4046]], "relaxed_in": "r²SCAN", "starting_structure": "a measured one from the Crystallography Open Database", "before_relaxation": {"space_group": "P-3m1", "cell": {"a": 4.104, "c": 5.165}, "sites": [["Sr", "1a", 0, 0, 0], ["Ge", "2d", "1/3", "2/3", 0.406]]}}, "measured": ["Measured at an unlisted temperature: a = 4.104 Å and c = 5.165 Å (Zeitschrift für Naturforschung B 34, 524, 1979; COD 7221212). That crystal was made under high pressure. The relaxed volume is 1.0% larger. In the measured cell, the relaxed fractional coordinates put every atom within 0.01 Å of its measured place."], "notes_on_the_results": {"notes": ["Relaxed SrGe₂: space group P-3m1, 3 atoms in the primitive cell, 25.37 Å³ per atom, 5.08 g/cm³", "Neighbours: Sr has 6 Ge at 3.17 Å [octahedron, angles 81 to 99°]. Ge has 3 Ge at 2.58 Å and 3 Sr at 3.17 Å.", "Formation energy: −0.572 eV per atom, from fcc Sr (space group Fm-3m, ferromagnetic in r²SCAN, unlike the real metal; the moments lower it by about 8 meV per atom) and Ge (space group Fd-3m).", "Magnetism: no moments survive from a start with parallel spins.", "Band gap (r²SCAN): none, as the valence and conduction bands overlap, by at least 0.37 eV. The density of states at the Fermi level, averaged over about 0.1 eV, is 0.09 per eV per atom."]}, "run_times": {"this_calculation": ["r²SCAN single point, 3 runs (3 atoms): from 3 s (144 k-points, spin-polarised) to 4 s (525 k-points, spin-polarised, light settings) on 4 vCPUs (AMD EPYC), summing to 10 s.", "r²SCAN relaxation, 2 runs (3 atoms): 4 s (288 k-points, 6 steps) and 5 s (486 k-points, 5 steps) on 4 vCPUs (AMD EPYC).", "r²SCAN relaxation (3 atoms, 3,328 k-points, 6 steps): 14 s on 16 vCPUs (AMD EPYC).", "r²SCAN single point with band energies, 3 runs (3 atoms, 800 k-points): from 4 s (bands at 30 k-points) to 6 s (bands at 330 k-points) on 4 vCPUs (AMD EPYC), summing to 14 s.", "r²SCAN single point with band energies (3 atoms, 800 k-points, bands at 1,083 k-points): 13 s on 16 vCPUs (AMD EPYC).", "Together these used 9.4 vCPU-minutes."]}}